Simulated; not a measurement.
{"formula": "Tb3Cu4Ge4", "space_group": "Immm", "property": "relaxed structure and formation energy", "method": {"name": "r²SCAN", "program": "our DFT code", "known_error": "On compounds of trivalent lanthanides with 4f in the core in our tests, it missed measured volumes by 1.5% and five formation enthalpies by 0.1 eV per atom on average. Its competing phases and elements may have used one too. Put on one zero, their energies agreed within 0.13 meV per atom in nine of ten, but about one magnetic run in fifty ended in another state."}, "notes": ["A learned potential took the relaxation's first steps, and DFT finished it. No distortion of lower symmetry was looked for, except any that an order of spins or orbitals brings, so the crystal may be unstable against one.", "The hull is built from a list of measured and predicted phases of these elements, in the same method. Most of those were relaxed by a learned potential and then loosely by DFT, which in a few left the potential's cell as it was.", "The states at the Fermi level are averaged over about 0.1 eV.", "A label such as Tb1 counts that element's sites, in the structure's order.", "The formation energy is relative to hcp Tb (taken without spin, though weak 5d moments would lower it by about 20 meV per atom), fcc Cu and diamond Ge.", "Our list of phases has no other structure of this formula, so none was compared.", "Tb is calculated as trivalent, with its 4f electrons held in the core, so their moment and levels are left out. Its PAW file is pslibrary's, regenerated with an added f projector that was set by agreement with VASP.", "Holding 4f in the core leaves false steps in formation energy from one lanthanide to the next. The energy above the hull mostly cancels these steps. A frozen 4f shell overstates the lanthanides' contraction. In our r²SCAN tests against measured cells, insulators' volumes were typically 2% too large with Pr or Nd and 1 to 2% too small with Dy to Tm, against 0.5% too large with Y, La or Lu."], "values": {"formation_energy_eV_per_atom": -0.703, "energy_above_hull_meV_per_atom": 0, "band_gap_eV": 0.0, "states_at_fermi_level_per_eV_per_atom": 0.19, "unenhanced_sommerfeld_coefficient_mJ_per_K2_per_mol_of_atoms": 0.45, "density_g_per_cm3": 8.8, "volume_Å3_per_atom": 17.53, "magnetic_order_without_4f_moments": "none", "dimensions_of_bonding": 3, "is_polar": false, "nearest_neighbours_Å": {"Cu–Ge": 2.47, "Tb–Ge": 2.93}, "neighbours": {"Tb1": "6 Ge (4 at 2.93 and 2 at 3.01 Å), 8 Cu at 3.38 Å and 4 Tb at 3.78 Å", "Tb2": "6 Ge (2 at 2.98 and 4 at 3.05 Å), 6 Cu (4 at 2.99 and 2 at 3.05 Å) and 3 Tb (1 at 3.65 and 2 at 3.78 Å) [2 more Ge at 3.52 Å]", "Cu": "4 Ge (1 at 2.47, 2 at 2.53 and 1 at 2.61 Å), 1 Cu at 2.49 Å and 5 Tb (2 at 2.99, 1 at 3.05 and 2 at 3.38 Å) [2 more Cu at 3.20 Å]", "Ge1": "2 Cu at 2.47 Å, 1 Ge at 2.52 Å and 6 Tb (2 at 2.93 and 4 at 3.05 Å)", "Ge2": "6 Cu (4 at 2.53 and 2 at 2.61 Å) and 3 Tb (2 at 2.98 and 1 at 3.01 Å) [2 more Tb at 3.52 Å]"}, "lowest_mixture_of_other_formulas": [{"formula": "TbCuGe", "space_group": "P6_3mc", "share_of_atoms": 0.545, "formation_energy_eV_per_atom": -0.776, "structure_is_from": "the Materials Project"}, {"formula": "TbCu2Ge2", "space_group": "I4/mmm", "share_of_atoms": 0.455, "formation_energy_eV_per_atom": -0.567, "structure_is_from": "the Materials Project"}], "energy_above_that_mixture_meV_per_atom": -22}, "measured": ["Measured at an unlisted temperature: a = 4.198 Å, b = 6.636 Å and c = 13.934 Å (Wawrzyńska et al., Journal of Magnetism and Magnetic Materials 264, 192, 2003; COD 1532674). The relaxed volume is 0.7% smaller. In the measured cell, the relaxed fractional coordinates put every atom within 0.04 Å of its measured place.", "The measured magnetic order is antiferromagnetic, by neutron diffraction, on a powder (Wawrzyńska and Szytuła, Materials Science-Poland, 2006). The calculation holds the 4f electrons of Tb in the core, and so leaves out their moments.", "A real order can be non-collinear, or repeat over a longer distance than any of the few arrangements that are calculated.", "Measured: volume 17.64 Å³/atom (diffraction)."], "structure": {"cell": {"a": 4.191, "b": 6.619, "c": 13.901}, "sites": [["Tb", "2a", 0, 0, 0], ["Tb", "4j", 0.5, 0, 0.3689], ["Cu", "8l", 0, 0.3117, 0.3317], ["Ge", "4h", 0, 0.1905, 0.5], ["Ge", "4i", 0, 0, 0.2166]], "relaxed_in": "r²SCAN", "before_relaxation": {"source": "a measured one from the Crystallography Open Database", "space_group": "Immm", "cell": {"a": 4.198, "b": 6.636, "c": 13.934}, "sites": [["Tb", "2a", 0, 0, 0], ["Tb", "4j", 0.5, 0, 0.3691], ["Cu", "8l", 0, 0.313, 0.3294], ["Ge", "4h", 0, 0.193, 0.5], ["Ge", "4i", 0, 0, 0.2158]]}}, "notes_on_the_results": {"notes": ["The relaxed crystal is itself among the listed phases, one from the Materials Project, and the Materials Project or the COD lists a sample in its space group.", "No lower state came from starting with parallel spins."]}, "run_times": {"relaxation_and_ground_state": ["The learned potential PET-OMat, first guess at the structure, which DFT may not use (11 atoms): 9 s on 4 vCPUs (AMD EPYC).", "Our DFT code, r²SCAN single point, 5 runs (11 atoms): from 11 s (48 k-points, spin-polarised) to 30 s (480 k-points) on 4 vCPUs (AMD EPYC), summing to 90 s.", "Our DFT code, r²SCAN relaxation, 2 runs (11 atoms, 4 steps): 10 s (192 k-points) and 18 s (480 k-points) on 16 vCPUs (AMD EPYC).", "Our DFT code, r²SCAN single point with band energies (11 atoms, 240 k-points, bands at 193 k-points): 19 s on 16 vCPUs (AMD EPYC).", "Together these used 19 vCPU-minutes."]}}